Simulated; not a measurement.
{"formula": "NaCrSi2O6", "space_group": "C2/c", "property": "relaxed structure and ground state", "method": {"name": "optB86b-vdW", "program": "VASP 6.6.1", "in_general": "The crystal is relaxed with density functional theory in VASP, a plane-wave PAW code, using optB86b-vdW, a nonlocal van der Waals functional, with spin. DFT starts from a learned potential's guess (PET-MAD or PET-OMat) where that lies near the starting structure, and from the starting structure too where the guess goes far. A few collinear magnetic orders are tried wherever a moment survives, and the relaxation keeps the starting symmetry unless such an order lowers it. All this is at 0 K, for perfectly ordered crystals, without zero-point energy, spin–orbit coupling or a Hubbard U. VASP gives the energies, forces and stresses, and our own optimiser moves the atoms and the cell, with the stress corrected for the finite cutoff.", "caveats": ["This functional's exchange is a GGA's, which makes a magnetic insulator's gap far too narrow, or closes it. In our test rev-vdW-DF2 gave NiCl₂ 1.0 eV, where HSE06 gave 4.2."]}, "notes": ["This functional's exchange is a GGA's, which makes a magnetic insulator's gap far too narrow, or closes it. In our test rev-vdW-DF2 gave NiCl₂ 1.0 eV, where HSE06 gave 4.2."], "values": {"volume_Å3_per_atom": 10.57, "density_g_per_cm3": 3.57, "formation_energy_eV_per_atom": -2.604, "band_gap_eV": 2.14, "least_direct_gap_eV": 2.14, "magnetic_order": "antiferromagnetic", "net_spin_moment_μB_per_formula_unit": 0.0, "largest_atomic_spin_moment_μB": 2.35}, "structure": {"cell": {"a": 9.629, "b": 8.711, "c": 5.28, "beta": 107.23}, "sites": [["Na", "4e", 0, 0.1984, 0.25], ["Cr", "4e", 0, 0.5913, 0.25], ["Si", "8f", 0.2076, 0.0927, 0.7684], ["O", "8f", 0.1134, 0.419, 0.1366], ["O", "8f", 0.1396, 0.2612, 0.6927], ["O", "8f", 0.1455, 0.0129, 0.9963]], "relaxed_in": "optB86b-vdW", "starting_structure": "a measured one from the Crystallography Open Database", "before_relaxation": {"space_group": "C2/c", "cell": {"a": 9.572, "b": 8.709, "c": 5.268, "beta": 107.5}, "sites": [["Na", "4e", 0, 0.2001, 0.25], ["Cr", "4e", 0, 0.5923, 0.25], ["Si", "8f", 0.2074, 0.0918, 0.7657], ["O", "8f", 0.1137, 0.4216, 0.1366], ["O", "8f", 0.1395, 0.2589, 0.6967], ["O", "8f", 0.1471, 0.0095, 0.9908]]}}, "measured": ["Measured at an unlisted temperature: a = 9.572 Å, b = 8.709 Å, c = 5.268 Å and β = 107.50° (Origlieri et al., American Mineralogist 88, 1025, 2003; COD 9003044). The relaxed volume is 1.0% larger. In the measured cell, the relaxed fractional coordinates put every atom within 0.05 Å of its measured place."], "notes_on_the_results": {"notes": ["Relaxed NaCrSi₂O₆: space group C2/c, 20 atoms in the primitive cell, 10.57 Å³ per atom, 3.57 g/cm³", "Neighbours: Na has 8 O (6 at 2.37 to 2.44 and 2 at 2.73 Å). Cr has 6 O (2 at 1.95, 2 at 2.01 and 2 at 2.05 Å) [CrO₆ octahedron, angles 81 to 97°]. Si has 4 O (1 at 1.61, 2 at 1.65 and 1 at 1.66 Å) [SiO₄ tetrahedron, angles 106 to 116°]. O1 has 1 Si at 1.65 Å, 2 Cr at 2.01 and 2.05 Å and 1 Na at 2.37 Å. O2 has 1 Si at 1.61 Å, 1 Cr at 1.95 Å (Si–O–Cr 144°) and 1 Na at 2.39 Å. O3 has 2 Si at 1.65 and 1.66 Å (139° apart) and 2 Na at 2.44 and 2.73 Å. The shortest Na–Si distance is 3.02 Å, Cr–Cr 3.08 Å, Si–Si 3.09 Å, Cr–Si 3.19 Å and Na–Cr 3.21 Å.", "Formation energy: −2.604 eV per atom, from bcc Na (space group Im-3m), antiferromagnetic bcc Cr (space group Im-3m), Si (space group Fd-3m) and O₂ molecules.", "Magnetism: antiferromagnetic, with no net moment. Spins are opposed in all of the Cr–Cr pairs at 3.08 Å. The spins form alternating (001) layers, 2.5 Å apart. The moments within atomic spheres, whose radii are about 0.4 of each atom's shortest bond and so grow with it, are Cr ±2.35 μB.", "This is the lowest state found from 11 collinear starts. On the structure relaxed from parallel spins, rougher runs with fewer k-points give the states these energies in meV per Cr, by the share of Cr–Cr pairs that are opposed: this order (all at 3.09 Å and all at 5.49 Å), −1.9; half at 3.09 Å and half at 5.49 Å, −1.2; all at 3.09 Å and half at 5.49 Å, −0.5; all at 3.09 Å and none at 5.49 Å, −0.1; parallel, 0. With each relaxed and with the full k-points, this state lies 3.1 meV per Cr below parallel spins. The list leaves out further states, from +0.9 up.", "Band gap (optB86b-vdW): 2.14 eV, direct, at a point near k = (0.06, 0, 0.43). Here k is in the reciprocal axes of the conventional cell."]}, "run_times": {"this_calculation": ["VASP, optB86b-vdW single point, 17 runs: from 26 s (20 atoms, 24 k-points, light settings) to 4.6 min (40 atoms, 12 k-points, spin-polarised, light settings) on 32 vCPUs, summing to 35 min.", "The learned potential PET-OMat, finite-difference Hessian to precondition DFT's relaxation, 2 runs (20 atoms): 9 s each on 4 vCPUs (Intel Xeon).", "VASP, optB86b-vdW relaxation, 2 runs (20 atoms, spin-polarised): 2.8 min (30 k-points, 3 steps) and 3.9 min (24 k-points, 4 steps) on 32 vCPUs (AMD EPYC).", "VASP, optB86b-vdW single point with band energies (20 atoms, 96 k-points, bands at 192 k-points, spin-polarised): 6.7 min on 32 vCPUs (Intel Xeon).", "Together these used 26 vCPU-hours."]}}